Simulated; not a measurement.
{"formula": "Y3O4Br", "space_group": "Cmcm", "property": "point defect", "of": {"defect": "C on O's site", "site": ["O", "8f", 0, 0.27, 0.0896]}, "method": {"name": "r²SCAN supercell at one k-point, searched from several starting structures in PBEsol, corrected for its size, and set against HSE06's band edges", "program": "VASP 6.6.1, with our DFT code for the band edges and the permittivity, and pydefect 0.10.1 for the correction", "known_error": "Twenty-four acceptors' levels were 0.26 eV from measured ones on average, and mostly too deep; formation energies were 0.5 eV off for Schottky and Frenkel pairs, nearly all in halides, and a like calculation of neutral oxygen vacancies was 0.8 eV off."}, "notes": ["The remaining notes are on the crystal's structure and ground state.", "The gap in r²SCAN is typically 20 to 30% too narrow, by our tests."], "structure": {"cell": {"a": 4.064, "b": 11.721, "c": 11.616}, "sites": [["Y", "4c", 0, 0.3819, 0.25], ["Y", "8f", 0, 0.3141, 0.603], ["O", "4c", 0, 0.5666, 0.25], ["O", "4c", 0, 0.809, 0.25], ["O", "8f", 0, 0.27, 0.0896], ["Br", "4a", 0, 0, 0]], "relaxed_in": "r²SCAN", "starting_structure": "a calculated one from the Materials Project"}, "values": {"host_band_gap_eV": 5.77, "stable_charges": [4, 3, 2, 1, 0, -1, -2], "further_charges_may_be_stable": true, "transition_levels": [{"charges": "+4/+3", "above_valence_band_eV": 1.14, "below_conduction_band_eV": 4.64}, {"charges": "+3/+2", "above_valence_band_eV": 1.87, "below_conduction_band_eV": 3.9}, {"charges": "+2/+1", "above_valence_band_eV": 2.53, "below_conduction_band_eV": 3.24}, {"charges": "+1/0", "above_valence_band_eV": 3.24, "below_conduction_band_eV": 2.53}, {"charges": "0/-1", "above_valence_band_eV": 3.41, "below_conduction_band_eV": 2.37}, {"charges": "-1/-2", "above_valence_band_eV": 4.18, "below_conduction_band_eV": 1.6}], "formation_energy_with_fermi_level_at_valence_band_top_eV": {"+4": -4.98, "+3": -3.85, "+2": -1.98, "+1": 0.56, "0": 3.8, "-1": 7.21, "-2": 11.38}, "formation_energy_with_fermi_level_in_mid_gap_eV": 3.44, "growth_for_these_energies": {"favours_the_defect": "most", "chemical_potentials_from_elements_at_0_K_eV": {"C": -0.21, "O": -5.87}, "in_equilibrium_with": ["solid Y₂O₃ from the Materials Project", "solid Y₄C₇ from the Materials Project", "solid Y₂CO from Alexandria"]}, "unpaired_electrons": {"+4": 0, "+3": 1, "+2": 2, "+1": 1, "0": 2, "-1": 1, "-2": 0}, "capture_of_a_carrier": {"charge_before": 0, "captures": "hole", "zero_phonon_line_eV": 3.24, "relaxation_energy_eV": 1.94, "mean_phonon_energy_meV": 27, "huang_rhys_factor": 71.7, "classical_barrier_to_nonradiative_capture_eV": 0.22, "emission_peak_if_radiative_eV": 1.3, "emission_width_at_300_K_eV": 0.78}}, "ground_state": {"method": "r²SCAN", "program": "our DFT code", "energy_above_hull_meV_per_atom": 0, "magnetic_order": "none"}, "notes_on_the_results": {"notes": ["Charges from +4 to −2 were calculated, in a supercell of 80 atoms whose images lie 11.6 Å apart. There, at one mean-value k-point, away from Γ, VASP relaxed 28 defect structures with PBEsol, and then, with r²SCAN, the best at each charge that the defect held. A relaxation stops, often at its first step in the second functional, once it is predicted to gain under 4 meV more in the first or 8 meV in the second, and that gain is counted. One that runs out of steps may have up to 50 meV left. The size correction (after Kumagai and Oba) uses a static permittivity of 9.4 to 15.0 by axis. Of three sites it is on the one that is lowest at a charge of −2, by 0.15 and 0.65 eV in PBEsol. Its other charges were started only there, and on another site its levels may differ.", "Aligned by the mean electrostatic potential, HSE06's valence-band top lies 0.73 eV below r²SCAN's, and its conduction-band bottom 0.09 eV above r²SCAN's, whose gap is 4.95 eV with the supercell's settings. Unless it is said below, a deep level stays put while those edges move, so its depth changes by that edge's shift.", "At a charge of −2, it has 4 Y at 2.23 Å, where O had 4 Y at 2.26 to 2.30 Å. At a charge of −1, with one unpaired electron and 77% of the atoms' spin on one C and one Y, it has 4 Y at 2.28 to 2.32 Å, where O had 4 Y at 2.26 to 2.30 Å. At a charge of 0, with two unpaired electrons and 59% of the atoms' spin on one C, it has 4 Y at 2.37 to 2.39 Å and 1 O at 2.71 Å, where O had 4 Y at 2.26 to 2.30 Å and 1 O at 2.79 Å. At a charge of +1, with one unpaired electron and 57% of the atoms' spin on one C, it has 1 O at 1.46 Å and 2 Y at 2.36 Å, where O had 4 Y at 2.26 to 2.30 Å (of which 2 Y are now 2.61 to 2.67 Å away), and lies 0.6 Å off the site. At a charge of +2, with two unpaired electrons and 54% of the atoms' spin on one C, it has 1 O at 1.36 Å, where O had 4 Y at 2.26 to 2.30 Å (of which 4 Y are now 2.46 to 2.81 Å away), and lies 0.7 Å off the site, and one O atom has moved 0.8 Å towards the defect's site.", "At a charge of 0 the defect can capture a hole from the valence-band top, which frees 3.24 eV. The atoms then move, by 10.0 amu^½ Å in mass-weighted distance, and give 1.94 eV to phonons, so the emission peaks at 1.30 eV. Of that relaxation, 0.32 eV is the correction for the cell's size, mostly for the ions' polarisation beyond it. The motion and its forces are only those within the cell. By the forces that set off that motion, the phonons' mean energy is 27 meV, and so the Huang–Rhys factor is 72. That makes the band 0.54 eV wide at half its height in the cold, and 0.78 eV at 300 K. The two states' parabolas cross 0.22 eV up, which is the classical barrier to capture without light. Any error in HSE06's gap passes into these energies. Stiff modes rule the phonons' mean energy, so the Huang–Rhys factor is a lower bound. The hole is taken from its band's edge, though by this method it first traps itself in this crystal, by 0.57 eV, which would lower the zero-phonon line by as much. In our tests in GaN, this method's emission peaks were 0.15 to 0.9 eV too low.", "Br₂ and O₂ are taken as no richer than at 1000 K and 1 bar, and all else is at 0 K. With the Fermi level less than 1.28 eV above the valence-band top, or less than 0.08 eV below the conduction-band bottom, its energy is below zero, so it would form until it had pushed the Fermi level back.", "The size correction reaches 2.4 eV, so the energy at a charge of +4 is less sure. The charge 0 is stable by only 0.08 eV, which is within this method's error, so it may not be stable at all. Its structure at a charge of +4 and +3 isn't described here, and may differ by bonds that are broken or made. No charge more positive than +4 was calculated, though it may reach one, so a level may be missing, and the formation energy too high. Each charge's spin was chosen at a k-point that splits degenerate levels, and in PBEsol unless another came close there, so a higher one may be the true one. Only the nearest neighbours are listed, so longer bonds may be left out. HSE06 often makes so wide a gap too narrow, by a few tenths of an eV or, in the widest, by over 2 eV, so levels may lie further from one edge or both than is given, and one just inside the true gap may be missed. The edges' error also passes into the formation energies of charged states, and of those with a shallow or localised carrier."]}, "run_times": {"this_property": ["Our DFT code, r²SCAN single point (16 atoms, 40 k-points): 7 s on 4 vCPUs (Intel Xeon 6975P-C).", "Our DFT code, HSE06 single point with band energies (16 atoms, 24 k-points, bands at 1 k-point): 62 s on 16 vCPUs (AMD EPYC).", "Our DFT code, r²SCAN single point with band energies (16 atoms, 96 k-points, bands at 4 k-points): 12 s on 4 vCPUs (AMD EPYC).", "Our DFT code, r²SCAN DFPT Γ-point phonons, permittivity and Born charges with their ground state (16 atoms, 40 k-points, further k-points of its own for the field's response): 46 s on 16 vCPUs (AMD EPYC).", "pydefect, finite-size charge corrections, 32 runs: 2 to 4 s each on 4 vCPUs (AMD EPYC), summing to 94 s.", "Its runs, timed or not, include those on the perfect crystal, and any on an element, but not those behind its hull of competing phases."]}}